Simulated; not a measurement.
{"formula": "Hf3FeRu2", "space_group": "P4/mmm", "property": "relaxed structure and formation energy", "method": {"name": "r²SCAN", "program": "our DFT code", "known_error": "On magnetic metals in our tests, it missed measured formation enthalpies by 0.08 eV per atom and volumes by 2% on average. Its competing phases and elements may have used any of our builds. Put on one zero, their energies agreed within 0.13 meV per atom in nine of ten, but about one magnetic run in fifty ended in another state."}, "notes": ["A learned potential took the relaxation's first steps, and DFT finished it. No distortion of lower symmetry was looked for, except any that an order of spins or orbitals brings, so the crystal may be unstable against one.", "The values with spin–orbit coupling rest on a further run, with no atom moved and the spins started along c. All the others leave it out. In our tests on six compounds, our DFT code and VASP differed by 0.01 eV per atom on average in the coupling's effect on the formation energy.", "The hull is built from a list of measured and predicted phases of these elements, in the same method. Most of those were relaxed by a learned potential and then loosely by DFT, which in a few left the potential's cell as it was.", "In our tests the cohesive energies of 22 transition metals missed by 0.4 eV per atom on average, and a compound carries its elements' errors in proportion.", "The states at the Fermi level are averaged over about 0.1 eV.", "A label such as Hf1 counts that element's sites, in the structure's order.", "The formation energy is relative to hcp Hf, ferromagnetic bcc Fe and hcp Ru.", "Our list of phases has no other structure of this formula, so none was compared.", "r²SCAN puts the magnetic metals Cr, Fe and Co too low in energy beside many of their compounds, so one that has been made can seem unstable, most of all where that element is among its competing phases. In our tests, the formation energies of CoSb, Co₂P, Zr₂Co, HfCo₂, FeGe, FeSi and Cr₃Si lay about 0.1 to 0.2 eV per atom above measured ones, but those of Pt's alloys with Cr or Fe (CrPt₃, FePt, FePt₃ and Fe₃Pt) lay about as far below.", "r²SCAN can give a metal moments that are too large, or that the real one lacks, and can choose the wrong order."], "values": {"formation_energy_eV_per_atom": -0.619, "energy_above_hull_meV_per_atom": 21, "cohesive_energy_eV_per_atom": 6.68, "band_gap_eV": 0.0, "states_at_fermi_level_per_eV_per_atom": 0.24, "unenhanced_sommerfeld_coefficient_mJ_per_K2_per_mol_of_atoms": 0.56, "density_g_per_cm3": 13.37, "volume_Å3_per_atom": 16.43, "magnetic_order": "antiferromagnetic", "kind_of_order_is_decided_in_this_method": true, "net_moment_μB_per_formula_unit": 0.0, "formation_energy_with_spin_orbit_eV_per_atom": -0.629, "band_gap_with_spin_orbit_eV": 0.0, "states_at_fermi_level_with_spin_orbit_per_eV_per_atom": 0.24, "dimensions_of_bonding": 3, "is_polar": false, "nearest_neighbours_Å": {"Hf–Fe": 2.74, "Hf–Ru": 2.78}, "neighbours": {"Hf1": "8 Ru at 2.78 Å and 6 Hf (4 at 3.21 and 2 at 3.25 Å)", "Hf2": "4 Fe at 2.74 Å, 4 Ru at 2.80 Å and 6 Hf (1 at 3.08, 4 at 3.21 and 1 at 3.25 Å)", "Fe": "8 Hf at 2.74 Å, 2 Ru at 3.17 Å and 4 Fe at 3.21 Å", "Ru": "8 Hf (4 at 2.78 and 4 at 2.80 Å), 1 Fe at 3.17 Å and 5 Ru (4 at 3.21 and 1 at 3.23 Å)"}, "lowest_mixture_of_other_formulas": [{"formula": "HfRu", "space_group": "Pm-3m", "share_of_atoms": 0.667, "formation_energy_eV_per_atom": -0.864, "structure_is_from": "the Materials Project"}, {"formula": "HfFe2", "space_group": "Fd-3m", "share_of_atoms": 0.25, "formation_energy_eV_per_atom": -0.256, "structure_is_from": "the Materials Project"}, {"formula": "Hf", "share_of_atoms": 0.083}], "energy_above_that_mixture_meV_per_atom": 21}, "structure": {"cell": {"a": 3.208, "c": 9.575}, "sites": [["Hf", "1a", 0, 0, 0], ["Hf", "2g", 0, 0, 0.3393], ["Fe", "1d", 0.5, 0.5, 0.5], ["Ru", "2h", 0.5, 0.5, 0.1685]], "relaxed_in": "r²SCAN", "before_relaxation": {"source": "a calculated one from the Alexandria database", "space_group": "P4/mmm", "cell": {"a": 3.211, "c": 9.649}, "sites": [["Hf", "1a", 0, 0, 0], ["Hf", "2g", 0, 0, 0.3398], ["Fe", "1d", 0.5, 0.5, 0.5], ["Ru", "2h", 0.5, 0.5, 0.169]]}}, "notes_on_the_results": {"notes": ["The relaxed crystal is itself among the listed phases, one from Alexandria.", "Its electrons could fill whole bands, but these overlap the next by at least 0.86 eV."]}, "run_times": {"relaxation_and_ground_state": ["The learned potential PET-OMat, first guess at the structure, which DFT may not use (6 atoms): 8 s on 4 vCPUs (Intel Xeon).", "Our DFT code, r²SCAN single point, 15 runs: from 10 s (6 atoms, 100 k-points, spin-polarised) to 90 s (12 atoms, 216 k-points, spin-polarised, light settings) on 4 vCPUs (AMD EPYC), summing to 8.0 min.", "Our DFT code, r²SCAN single point, 4 runs (12 atoms, spin-polarised): from 17 s (200 k-points, light settings) to 36 s (484 k-points) on 16 vCPUs (AMD EPYC), summing to 97 s.", "Our DFT code, r²SCAN relaxation, 3 runs (spin-polarised): from 13 s (6 atoms, 968 k-points, 4 steps) to 45 s (12 atoms, 484 k-points, 4 steps) on 16 vCPUs (AMD EPYC), summing to 72 s.", "Our DFT code, r²SCAN single point (24 atoms, 108 k-points, spin-polarised, light settings): 1.8 min on 16 vCPUs (AMD EPYC).", "Our DFT code, r²SCAN single point with band energies (12 atoms, 484 k-points, bands at 126 k-points, spin-polarised): 38 s on 16 vCPUs (AMD EPYC).", "Our DFT code, r²SCAN single point with density of states (12 atoms, 98 k-points, 784-point k-mesh for the density of states, spin-polarised): 15 s on 16 vCPUs (AMD EPYC).", "Our DFT code, r²SCAN+SOC single point with density of states (12 atoms, 98 k-points, 784-point k-mesh for the density of states): 60 s on 16 vCPUs (AMD EPYC).", "Together these used 2.3 vCPU-hours."]}}